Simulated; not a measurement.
{"formula": "C9H18N4O6", "space_group": "P1", "property": "orbital make-up of the electronic states", "method": {"name": "r²SCAN+rVV10, with Löwdin's projections of the states", "program": "our DFT code", "known_error": "In our tests on 61 crystals, our DFT code and VASP agreed within 0.05 eV on a centre and 1 point on a share nine times in ten, but another choice of orbitals often changes a share by 10 to 60% of itself, and typically moves a centre by 0.1 eV, or by 0.3 for an early metal's d and 0.7 for a metal's p."}, "notes": ["Our DFT code projects the states on free atoms' orbitals, made orthogonal by Löwdin's method, and our own script averages over energy, so counts and shares are approximate.", "A shell's centre is the mean energy of the middle 80% of its filled states, over all its element's atoms, and its marks are the means around their 10% and 90% points. Its count includes its share of the bonds, so a formally empty shell has one too.", "What a shell has below the lowest energy that is counted, as in the 2s bands of N, O and F, is left out, so its count can be short.", "Energies are from the valence-band top, and states are counted down to −12 eV. A shell may have gaps between its marks, so its centre is a mean and needn't be a level. Weight in a distant band can pull a mark far out, and the centre too.", "The shares of the highest filled and the lowest empty state are means over any states that are degenerate with them. Those within 0.3 eV can differ, since a flatter band nearby can outweigh that state.", "The rest of the states lies in shells that aren't named, such as most elements' outer s, or in no orbital, as between the atoms.", "The remaining notes are on the crystal's structure and ground state.", "In a crystal of molecules, the gap in r²SCAN+rVV10 was typically 35 to 45% narrower than by G₀W₀ in our tests."], "values": {"filled_shells": {"C 2p": {"electrons_per_atom": 2.4, "centre_eV": -5.12, "lower_mark_eV": -8.7, "upper_mark_eV": -2.2}, "H 1s": {"electrons_per_atom": 0.6, "centre_eV": -5.9, "lower_mark_eV": -9.7, "upper_mark_eV": -2.5}, "O 2p": {"electrons_per_atom": 4.7, "centre_eV": -3.09, "lower_mark_eV": -7.5, "upper_mark_eV": -0.5}, "N 2p": {"electrons_per_atom": 4.0, "centre_eV": -5.46, "lower_mark_eV": -9.5, "upper_mark_eV": -0.4}}, "shares_within_0.3_eV_of_the_valence_band_top_percent": {"O 2p": 46, "N 2p": 38, "C 2p": 11, "H 1s": 3, "the rest": 2}, "shares_within_0.3_eV_of_the_conduction_band_bottom_percent": {"C 2p": 50, "O 2p": 30, "H 1s": 11, "N 2p": 1, "the rest": 7}, "shares_of_the_highest_filled_state_percent": {"O 2p": 48, "N 2p": 32, "C 2p": 15, "H 1s": 2, "the rest": 2}, "shares_of_the_lowest_empty_state_percent": {"C 2p": 47, "O 2p": 28, "H 1s": 14, "N 2p": 1, "the rest": 9}}, "structure": {"cell": {"a": 5.317, "b": 6.51, "c": 10.011, "alpha": 70.14, "beta": 76.62, "gamma": 72.2}, "sites": [["C", "1a", 0, 0, 0], ["C", "1a", 0.0124, 0.497, 0.4966], ["C", "1a", 0.0837, 0.8409, 0.906], ["C", "1a", 0.1708, 0.2041, 0.1261], ["C", "1a", 0.2392, 0.0317, 0.0435], ["C", "1a", 0.53, 0.7433, 0.4716], ["C", "1a", 0.7329, 0.5868, 0.5688], ["C", "1a", 0.7865, 0.2276, 0.3203], ["C", "1a", 0.8396, 0.8049, 0.8693], ["H", "1a", 0.0501, 0.3634, 0.0671], ["H", "1a", 0.1444, 0.0143, 0.3462], ["H", "1a", 0.1553, 0.1078, 0.7233], ["H", "1a", 0.2098, 0.6799, 0.9598], ["H", "1a", 0.2531, 0.8636, 0.6919], ["H", "1a", 0.3558, 0.2357, 0.135], ["H", "1a", 0.3504, 0.8701, 0.1064], ["H", "1a", 0.3768, 0.0901, 0.9475], ["H", "1a", 0.44, 0.929, 0.7779], ["H", "1a", 0.4362, 0.4569, 0.2805], ["H", "1a", 0.5103, 0.2333, 0.5], ["H", "1a", 0.6526, 0.4444, 0.6391], ["H", "1a", 0.6839, 0.467, 0.1319], ["H", "1a", 0.7531, 0.6758, 0.6397], ["H", "1a", 0.8164, 0.7076, 0.3231], ["H", "1a", 0.8257, 0.0577, 0.5316], ["H", "1a", 0.8667, 0.9321, 0.0949], ["H", "1a", 0.8834, 0.1634, 0.9406], ["O", "1a", 0.0644, 0.5705, 0.3606], ["O", "1a", 0.1763, 0.3576, 0.5753], ["O", "1a", 0.298, 0.8202, 0.5202], ["O", "1a", 0.61, 0.7937, 0.3339], ["O", "1a", 0.7381, 0.6493, 0.9513], ["O", "1a", 0.7532, 0.9446, 0.7562], ["N", "1a", 0.0337, 0.1317, 0.2708], ["N", "1a", 0.2423, 0.9398, 0.7692], ["N", "1a", 0.6188, 0.3842, 0.2345], ["N", "1a", 0.6997, 0.1592, 0.4607]], "relaxed_in": "r²SCAN+rVV10", "starting_structure": "a measured one from the Crystallography Open Database"}, "ground_state": {"method": "r²SCAN+rVV10", "program": "our DFT code", "energy_above_hull_meV_per_atom": 102, "magnetic_order": "none"}, "notes_on_the_results": {"notes": ["The remaining notes are on the crystal's structure and ground state.", "Its volume ends 5% smaller and its cell's b ends 6% shorter than in the measured structure from which it began. The calculation leaves out thermal and zero-point expansion."]}, "run_times": {"this_property": ["Our DFT code, r²SCAN+rVV10 single point with density of states (37 atoms, 75 k-points, 660-point k-mesh for the density of states): 89 s on 16 vCPUs (AMD EPYC)."]}}